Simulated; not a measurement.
{"formula": "Ni31Si12", "space_group": "P321", "property": "the elastic constants, and the bulk, shear and Young's moduli, in HSE06+D3", "method": {"name": "small strains in HSE06, starting from the crystal as relaxed in HSE06+D3", "program": "dft", "run_in": "HSE06+D3", "as_run": ["The DFT code strained the relaxed crystal in HSE06+D3. Its stresses are corrected for a coarse k-mesh by runs of r²SCAN+rVV10. r²SCAN+rVV10 has next to no gap there, so a second coarse mesh checks that correction."], "in_general": "The crystal is relaxed in HSE06, with D3 dispersion if its ground state is in HSE06+D3 or has layers, chains or molecules, and strained slightly along each independent direction, in its magnetic order. Each cell's atoms are relaxed on a coarse k-mesh, and r²SCAN's change of stress on a fine one corrects for that, except in magnetic, correlated or nearly gapless insulators. The moduli are Hill's means at 0 K. The DFT code relaxes the crystal and each strained cell's atoms, and gives the stresses. Our own scripts combine them and fit the constants.", "caveats": ["Those differ slightly, which adds to the error of any difference between the runs, and can by itself fail a check."]}, "notes": ["The DFT code strained the relaxed crystal in HSE06+D3. Its stresses are corrected for a coarse k-mesh by runs of r²SCAN+rVV10. r²SCAN+rVV10 has next to no gap there, so a second coarse mesh checks that correction."], "structure": {"cell": {"a": 6.487, "c": 12.015}, "sites": [["Ni", "1a", 0, 0, 0], ["Ni", "2c", 0, 0, 0.4029], ["Ni", "2d", "1/3", "2/3", 0.0621], ["Ni", "2d", "1/3", "2/3", 0.5738], ["Ni", "6g", 0.0393, 0.3595, 0.1939], ["Ni", "6g", 0.0412, 0.7035, 0.6971], ["Ni", "6g", 0.0625, 0.6928, 0.9035], ["Ni", "6g", 0.0806, 0.4127, 0.4052], ["Si", "2c", 0, 0, 0.2074], ["Si", "2d", "1/3", "2/3", 0.2755], ["Si", "2d", "1/3", "2/3", 0.7778], ["Si", "3e", 0.3505, 0, 0], ["Si", "3f", 0.6815, 0, 0.5]], "relaxed_in": "HSE06+D3", "starting_structure": "a measured one from the Crystallography Open Database"}, "values": {"bulk_modulus_in_HSE06+D3_in_GPa": 244, "shear_modulus_in_HSE06+D3_in_GPa": 80, "Young's_modulus_in_HSE06+D3_in_GPa": 217}, "notes_on_the_results": {"notes": ["Elastic constants in GPa (atoms relaxed under strains of about 2%, x along a and y in the plane of a and b): C₁₁ = 365, C₁₂ = 199, C₁₃ = 182, C₃₃ = 346, C₄₄ = 74.5, C₁₄ = −3.9.", "A polycrystal, by Hill's mean: bulk modulus 244 GPa, shear modulus 80.4 GPa, Young's modulus 217 GPa, Poisson's ratio 0.35.", "With 18 k-points on the coarse mesh in place of 9, the bulk and shear moduli are 244 and 81.6 GPa, and single strains' stiffnesses move by up to 7%.", "Held at HSE06+D3's lattice and not its own, and with its atoms relaxed, r²SCAN+rVV10 gives a bulk modulus of 274 GPa and a shear modulus of 88.7 GPa."], "on_the_method": {"caveats": ["With 18 k-points on the coarse mesh in place of 9, the bulk and shear moduli are 244 and 81.6 GPa, and single strains' stiffnesses move by up to 7%."]}}, "run_times": {"this_calculation": ["r²SCAN+rVV10 relaxation in a fixed cell for the elastic constants, 5 runs (43 atoms, 405 k-points, 5 steps): 11 to 84 min each on 16 vCPUs, summing to 3.7 h.", "HSE06+D3 relaxation in a fixed cell for the elastic constants, 4 runs (43 atoms, 9 k-points): from 14 min (5 steps) to 23 min (6 steps) on 16 vCPUs, summing to 81 min.", "r²SCAN+rVV10 single point for the elastic constants, 4 runs (43 atoms, 9 k-points): 17 to 24 s each on 4 vCPUs (AMD EPYC), summing to 75 s.", "r²SCAN+rVV10 single point for the elastic constants, 4 runs (43 atoms, 18 k-points): 11 to 25 s each on 16 vCPUs, summing to 70 s.", "r²SCAN+rVV10 single point for the elastic constants, 4 runs (43 atoms, 405 k-points): 5.1 to 15 min each on 16 vCPUs (AMD EPYC), summing to 34 min.", "HSE06+D3 single point for the elastic constants, 4 runs (43 atoms, 18 k-points): 6.0 to 13 min each on 32 vCPUs, summing to 33 min.", "Together these used 108 vCPU-hours."]}}